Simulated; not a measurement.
{"formula": "Sr3Si2B6O16", "space_group": "P-1", "property": "band gap under pressure", "method": {"name": "r²SCAN, from cells of slightly less and more volume with the shape and atoms relaxed, at 0 K", "program": "dft", "known_error": "In our tests of r²SCAN on nine mostly stiff crystals without moments, the gap's dE/d ln V was on average 1.0 eV from the measured one and its dE/dP 7 meV per GPa, though a soft crystal's error per GPa can be many times that."}, "notes": ["The remaining notes are on the crystal's structure and ground state.", "The gap in r²SCAN is typically 20 to 30% too narrow, by our tests."], "values": {"gap_slope_with_pressure_meV_per_GPa": 81.9, "gap_slope_with_log_volume_eV": -7.55, "least_direct_gap_slope_with_log_volume_eV": -7.47, "hydrostatic_bulk_modulus_GPa": 92.1}, "structure": {"cell": {"a": 4.943, "b": 7.312, "c": 8.329, "alpha": 76.55, "beta": 77.62, "gamma": 89.26}, "sites": [["Sr", "1a", 0, 0, 0], ["Sr", "2i", 0.0981, 0.5931, 0.7495], ["Si", "2i", 0.2894, 0.1855, 0.5538], ["B", "2i", 0.2775, 0.7434, 0.3068], ["B", "2i", 0.4667, 0.0867, 0.246], ["B", "2i", 0.4659, 0.3121, 0.9624], ["O", "2i", 0.0243, 0.3008, 0.6222], ["O", "2i", 0.1903, 0.3229, 0.9865], ["O", "2i", 0.2757, 0.1775, 0.363], ["O", "2i", 0.2866, 0.9794, 0.6822], ["O", "2i", 0.3332, 0.9352, 0.2039], ["O", "2i", 0.3628, 0.6109, 0.1963], ["O", "2i", 0.403, 0.7723, 0.909], ["O", "2i", 0.4226, 0.7069, 0.4483]], "relaxed_in": "r²SCAN", "starting_structure": "a guess, made by putting other elements into another crystal's structure, and relaxing or resizing it with learned potentials"}, "ground_state": {"method": "r²SCAN", "program": "dft", "energy_above_hull_meV_per_atom": 0, "band_gap_eV": 6.52, "magnetic_order": "none"}, "notes_on_the_results": {"notes": ["With 2% less and more volume (steps of 0.02 in ln V), and the shape and atoms relaxed, the pressure changes by +1.94 and −1.74 GPa, which is a bulk modulus of 92.1 GPa. Each 1% of volume changes a by 0.24%, b by 0.50% and c by 0.23%, and the angles too.", "The r²SCAN gap changes by +150 meV when squeezed and by −152 meV when stretched, so dE/d ln V is −7.55 eV and dE/dP is 81.9 meV per GPa.", "The least direct gap changes by +147 meV when squeezed and by −151 meV when stretched, so its dE/d ln V is −7.47 eV and its dE/dP is 81.1 meV per GPa."]}, "run_times": {"this_property": ["r²SCAN relaxation in a fixed cell, 9 runs (27 atoms, 144 k-points): from 25 s (3 steps) to 47 s (6 steps) on 16 vCPUs (AMD EPYC), summing to 5.8 min.", "r²SCAN single point with band energies, 3 runs (27 atoms, bands at 74 k-points): from 14 s to 15 s (both of those: 40 k-points) on 16 vCPUs (AMD EPYC), summing to 43 s.", "Together these used 1.7 vCPU-hours."]}}